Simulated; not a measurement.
{"what": "the Si 2p and O 1s XPS lines at a defect", "defect": "a vacancy of O", "place": "1.4 Å into the amorphous SiO₂ from interface 2, the N face, (000-1), of GaN under SiO₂", "stack": "SiO₂ on the polar faces of GaN", "series": ["XPS lines: the O vacancy in a stack of SiO₂ on the polar faces of GaN, by its depth at interface 2, the N face, (000-1), of GaN under SiO₂"], "model": "The clean cell has 266 atoms and is 11.5 × 11.5 Å in the plane. It repeats 12 Å of GaN and 13 Å of amorphous SiO₂, with no vacuum. In the plane the GaN has r²SCAN's lattice constant (a = 3.184 Å). The film is one small, fully bonded network of about 2.3 g/cm³, which stands in for the glass. Interface 1 has 12 Ga–O bonds to the film. Interface 2 has seven N–Si and four N–Ga bonds to the film, with four Ga atoms in the film beside it. Both faces' bonding was chosen by counting electrons, to fill every bond and to offset the crystal's polarisation. The cell has one threefold Ga atom and three threefold O atoms. The cell is one of 48 networks that were annealed by switching bonds under a model of springs, with six H atoms on chosen sorts of site. The learned potential PET-MAD relaxed the lowest, and r²SCAN chose among eight for a low energy, a clean gap, a small field in the channel and a usual density. The cell was aged until 47 anneals and pushes with PET-MAD proposed nothing that r²SCAN put 0.01 eV lower. r²SCAN then relaxed its atoms and its period. A real interface has many local structures, and this is only one.", "method": "XPS binding energies by ΔSCF in VASP 6.6.1, with plane waves to 420 eV and PAW potentials, in the screened hybrid HSE06, the meta-GGA r²SCAN and the GGA PBEsol, each self-consistent. A binding energy is the total energy with one core electron taken from one atom, less the ground state's, with the atoms held. The valence electrons relax about the hole. The hole is spherical and has no spin, and the other core electrons are frozen, so there are no multiplets, spin–orbit splittings, satellites or widths. The structures were relaxed beforehand in our DFT code's HSE06. The runs have the one k-point (¼, ¼, ¼). The electron leaves the cell, and the hole's periodic images are removed by this study's own solution of Komsa and Pasquarello's model, with the layers' calculated optical permittivities. That leaves a lone hole at its nearest interface, with the thick layer on each side going on for ever, and with any layer of under 8.5 Å between them as it is. No layer has free carriers. The defect has the lowest form that a search found near its site, from starts that were built by rule or proposed by learned potentials. It's named as it was built, and its bonds show what it became. Only a few of the added and near atoms have a hole. Most near ones were picked for a bond to an added atom or for the largest change of their potential in our DFT code, so they aren't typical. Each charge has the spin that a search for lower electronic states found in our DFT code, and keeps it with the hole. Of the charges that stayed at the defect, those given are up to three that HSE06 has lowest as the Fermi level crosses the gap of GaN, with the one at its top, and the neutral one of a bare O vacancy. None under −4 was tried, and those over +4 only for some impurities and added protons. The defect's own images are removed by that model too, with static permittivities, and its cell is lined up with the clean stack at the far atoms. The PAW files are Ga_d, H, N, O and Si_GW. VASP's warning from BRMIX comes once, as a charged cell's run starts from neutral atoms' densities, and is harmless there. Where mixing didn't settle, a run went on by direct minimisation, and any error from FEXCP is that first try's.", "known_errors": "Against measurements, this study's HSE06 values (r²SCAN's at metals) were off on average by 0.32 eV (28.4%) in 55 shifts of atoms at interfaces or defects (with the right sign in 50 of the 51 of 0.3 eV or more), 0.33 eV (12.1%) in 16 shifts between layers (with the right sign in 16 of the 16 of 0.3 eV or more) and 0.42 eV (42% of a typical shift of 1 eV) in 38 lines counted from another element's or from a metal's Fermi level. Our marks are 25% with nine right signs in ten for each of the first two groups, and 0.5 eV for the third. By those, the first misses. Without GeO₂'s values, whose miss led us to change Ge's PAW file, the first group was 0.29 eV (26.6%) off, and the first misses. 49 more measured values have no calculated one. A measured peak's assignment to a bonding is itself often inferred, and some were measured on another shell, as Ga's and Ge's 3d. Of the shifts in the first two groups, Si's 36 were 0.20 eV (10.8%) off; O's 12 were 0.50 eV (32.1%) off. As a test of the frozen core, HSE06's shifts between gas molecules were set against all-electron ΔSCF in PySCF: Si 2p was, on average over 5 shifts, 0.26 eV (12%) too large; O 1s was, on average over 15 shifts, 0.02 eV (1%) off. In r²SCAN, a cell of twice the area moved six shifts in three clean stacks by up to 0.04 eV (4% of a shift of 1 eV), and a 4 × 4 mesh of k-points by up to 0.01. A shift between two layers includes this model's interface dipole. Its error can only be judged from the band offsets, which have the functional's own error too. In our DFT code's HSE06 its barrier for holes from GaN into amorphous SiO₂, at its (0001) face, is 1.16 eV (53%) under the median of 4 laboratories' measurements, which span 1.4 eV. In our DFT code's HSE06 its barrier for holes from GaN into amorphous SiO₂, at its (000-1) face, is 1.60 eV (60%) under the median of 2 laboratories' measurements, which span 1.1 eV. Over this study's defects the size checks average 0.02, 0.03 and 0.07 eV at charges 0, ±1 and ±2 (about 9, 3 and 6% of the initial-state changes), though far-reaching forms have none. At ±3 and ±4, where few have one, the correction for the defect's images averages 0.4 eV (25%). No higher charge has one, so those are the least sure. ", "notes": ["With the defect in charge +2, 4 bonds beyond the defect's own atoms have formed or broken, so the changes include a rearrangement of the stack."], "conventions": "A shift is positive where the binding energy is higher, and counts from a layer's mean line in the clean stack: Si 2p and O 1s from that of the amorphous SiO₂. A mean line is that of the layer's regular inner atoms, with their mean initial state and the mean screening of up to three of them. A shift's initial-state part is that of the core's Kohn–Sham level in the ground state, and its final-state part is the rest, which comes from how the hole is screened. Each binding energy is calculated as a difference from the same line in a gas, and put on an absolute scale by the measured Si 2p at 107.3 eV in SiH₄ (as given in Ozaki, arXiv:1607.05544, 2016) and O 1s at 539.9 eV in H₂O (as given in Huang, J. Chem. Theory Comput., 20, 7990, 2024). A shift uses no measured value. The valence edge of GaN is its bulk's, at the layer's middle in the clean stack, in each functional's own bands, and a crystal's includes spin–orbit coupling. Its distance from this cell's last filled level is our DFT code's, with r²SCAN's for PBEsol. A measurement from the Fermi level is higher by that level's height over the edge. An IAO charge is an atom's charge in our DFT code's intrinsic atomic orbitals, in HSE06, without the hole. Atoms keep their numbers in the clean stack. A depth counts from the plane that divides two layers, which an interface's own atoms can lie on either side of. Interface 1 is the Ga face, (0001), of GaN under SiO₂. Interface 2 is the N face, (000-1), of GaN under SiO₂. Added atoms follow the last. A change is an atom's binding energy with the defect, less its own in the clean stack. Places in Å count from the defect's centre, with z across the layers. A size check is what a cell of twice the area, relaxed again, would add to a line's initial-state part, going by the potential at that atom in our DFT code's HSE06. The values don't include it.", "mean_lines_of_the_clean_stack": [{"line": "Si 2p", "layer": "amorphous SiO₂", "inner_atoms": 19, "of_which_a_hole_counts_in_the_mean": 3, "shift_eV": "the zero", "Si 2p binding energy from the valence edge of GaN, eV": {"HSE06": 100.65, "r²SCAN": 101.21, "PBEsol": 101.28}, "standard_deviation_of_their_initial_state_shifts_in_PBEsol_eV": 0.14, "slope_of_the_layer's_initial_state_shifts_along_z_in_PBEsol_eV_per_nm": 0.08, "part of the line that is screening by the other layers, in the continuum model, eV": -0.13}, {"line": "O 1s", "layer": "amorphous SiO₂", "inner_atoms": 36, "of_which_a_hole_counts_in_the_mean": 3, "shift_eV": "the zero", "O 1s binding energy from the valence edge of GaN, eV": {"HSE06": 529.62, "r²SCAN": 530.25, "PBEsol": 530.56}, "standard_deviation_of_their_initial_state_shifts_in_PBEsol_eV": 0.16, "slope_of_the_layer's_initial_state_shifts_along_z_in_PBEsol_eV_per_nm": 0.08, "part of the line that is screening by the other layers, in the continuum model, eV": -0.13}], "the_same_atoms_in_the_clean_stack": [{"atom": "Si206", "place": "1.1 Å into the amorphous SiO₂ from interface 2", "bonds_angstrom": {"O160": 1.554, "O246": 1.622, "O251": 1.644, "N11": 1.778}, "iao_charge": 1.72, "Si 2p shift, eV": {"HSE06": -0.8, "r²SCAN": -0.81, "PBEsol": -0.76}, "parts_of_PBEsol's_shift_eV": {"initial_state": -0.2, "final_state": -0.56}}, {"atom": "Si209", "place": "1.1 Å into the amorphous SiO₂ from interface 2", "bonds_angstrom": {"O170": 1.572, "O162": 1.578, "O246": 1.632, "N5": 1.798}, "iao_charge": 1.71, "Si 2p shift, eV": {"HSE06": -1.31, "r²SCAN": -1.31, "PBEsol": -1.23}, "parts_of_PBEsol's_shift_eV": {"initial_state": -0.7, "final_state": -0.53}}, {"atom": "O255", "place": "1.3 Å into the amorphous SiO₂ from interface 2", "bonds_angstrom": {"Si208": 1.592, "Si192": 1.602}, "bond_angles_degrees": [157], "iao_charge": -0.91, "O 1s shift, eV": {"HSE06": -0.47, "r²SCAN": -0.46, "PBEsol": -0.43}, "parts_of_PBEsol's_shift_eV": {"initial_state": 0.06, "final_state": -0.49}}], "with_the_defect": [{"charge": "+2", "net_spin_moment_mu_B": 0, "Fermi levels at which our DFT code's HSE06 has it lowest of the charges that stayed at the defect, in eV over the valence edge of GaN where that layer comes nearest, in a gap of 3.21 eV": [0.0, 2.49], "place": "1.3 Å into the amorphous SiO₂ from interface 2", "new_bonds_angstrom": {"O158–Si205": 1.74, "O172–Si192": 1.73, "Si206–O255": 1.64, "Si209–O213": 1.67}, "broken_bonds_angstrom": {"Si192–O255": 2.55, "Si205–O213": 3.25}, "atoms_with_a_hole": [{"atom": "Si206", "which": "2.4 Å from the defect's centre", "place": "1.1 Å into the amorphous SiO₂ from interface 2", "bonds_angstrom": {"O160": 1.597, "O255": 1.644, "O251": 1.659, "N11": 1.776}, "iao_charge": 1.73, "Si 2p shift, eV": {"HSE06": 1.03, "r²SCAN": 0.94, "PBEsol": 0.91}, "parts_of_PBEsol's_shift_eV": {"initial_state": 1.62, "final_state": -0.71}, "change_eV": {"HSE06": 1.83, "r²SCAN": 1.75, "PBEsol": 1.67}, "parts_of_PBEsol's_change_eV": {"initial_state": 1.82, "final_state": -0.15}}, {"atom": "Si209", "which": "2.1 Å from the defect's centre", "place": "1.1 Å into the amorphous SiO₂ from interface 2", "bonds_angstrom": {"O162": 1.571, "O170": 1.59, "O213": 1.67, "N5": 1.802}, "iao_charge": 1.7, "Si 2p shift, eV": {"HSE06": 0.07, "r²SCAN": 0.02, "PBEsol": 0.04}, "parts_of_PBEsol's_shift_eV": {"initial_state": 0.64, "final_state": -0.6}, "change_eV": {"HSE06": 1.37, "r²SCAN": 1.33, "PBEsol": 1.26}, "parts_of_PBEsol's_change_eV": {"initial_state": 1.34, "final_state": -0.08}}, {"atom": "O255", "which": "4.0 Å from the defect's centre", "place": "1.4 Å into the amorphous SiO₂ from interface 2", "bonds_angstrom": {"Si208": 1.625, "Si206": 1.644}, "bond_angles_degrees": [128], "iao_charge": -0.9, "O 1s shift, eV": {"HSE06": 0.84, "r²SCAN": 0.79, "PBEsol": 0.76}, "parts_of_PBEsol's_shift_eV": {"initial_state": 1.48, "final_state": -0.72}, "change_eV": {"HSE06": 1.31, "r²SCAN": 1.25, "PBEsol": 1.19}, "parts_of_PBEsol's_change_eV": {"initial_state": 1.41, "final_state": -0.22}}], "near_atoms_angstrom": {"O170": [0.79, -1.61, -0.41], "Si209": [-0.63, -1.95, 0.21], "O162": [-1.83, -1.14, -0.41], "O160": [0.94, 2.12, -0.27], "Si206": [2.1, 1.13, 0.23], "O249": [-1.19, 1.7, -1.5], "N5": [-0.56, -1.6, 1.98], "Si179": [-2.03, 1.72, -0.1], "N6": [-1.46, 1.52, 1.72], "N11": [1.73, 0.81, 1.93], "O251": [2.8, -0.28, -0.29], "Ga23": [1.22, -1.01, 2.61], "Ga21": [-1.88, -0.24, 2.58], "Ga24": [0.3, 2.03, 2.57], "Ga169": [2.26, -2.56, 0.11], "O164": [-3.44, 0.96, -0.2], "Ga161": [-3.55, -0.83, 0.1], "O255": [3.51, 1.93, -0.05]}, "PBEsol's initial-state changes of the near atoms' lines, with no hole, eV": {"O170 1s": 1.38, "Si209 2p": 1.34, "O162 1s": 1.15, "O160 1s": 2.01, "Si206 2p": 1.82, "O249 1s": 0.98, "N5 1s": 0.99, "Si179 2p": 0.87, "N6 1s": 0.96, "N11 1s": 1.08, "O251 1s": 1.37, "Ga23 2p": 1.01, "Ga21 2p": 0.73, "Ga24 2p": 0.9, "Ga169 2p": 1.75, "O164 1s": 0.79, "Ga161 2p": 0.91}}, {"charge": "0", "net_spin_moment_mu_B": 0, "Fermi levels at which our DFT code's HSE06 has it lowest of the charges that stayed at the defect, in eV over the valence edge of GaN where that layer comes nearest, in a gap of 3.21 eV": [2.5, 3.21], "place": "1.3 Å into the amorphous SiO₂ from interface 2", "new_bonds_angstrom": {"Si206–Si209": 2.37}, "atoms_with_a_hole": [{"atom": "Si206", "which": "1.5 Å from the defect's centre", "place": "1.0 Å into the amorphous SiO₂ from interface 2", "bonds_angstrom": {"O160": 1.573, "O251": 1.667, "N11": 1.798, "Si209": 2.373}, "iao_charge": 1.25, "Si 2p shift, eV": {"HSE06": -1.61, "r²SCAN": -1.67, "PBEsol": -1.52}, "parts_of_PBEsol's_shift_eV": {"initial_state": -0.55, "final_state": -0.97}, "change_eV": {"HSE06": -0.82, "r²SCAN": -0.86, "PBEsol": -0.76}, "parts_of_PBEsol's_change_eV": {"initial_state": -0.35, "final_state": -0.41}, "size_check_eV": -0.02}, {"atom": "Si209", "which": "1.3 Å from the defect's centre", "place": "1.1 Å into the amorphous SiO₂ from interface 2", "bonds_angstrom": {"O170": 1.591, "O162": 1.591, "N5": 1.819, "Si206": 2.373}, "iao_charge": 1.32, "Si 2p shift, eV": {"HSE06": -1.87, "r²SCAN": -1.92, "PBEsol": -1.75}, "parts_of_PBEsol's_shift_eV": {"initial_state": -0.84, "final_state": -0.91}, "change_eV": {"HSE06": -0.56, "r²SCAN": -0.61, "PBEsol": -0.52}, "parts_of_PBEsol's_change_eV": {"initial_state": -0.14, "final_state": -0.38}, "size_check_eV": -0.01}, {"atom": "O255", "which": "4.3 Å from the defect's centre", "place": "1.4 Å into the amorphous SiO₂ from interface 2", "bonds_angstrom": {"Si208": 1.592, "Si192": 1.605}, "bond_angles_degrees": [154], "iao_charge": -0.91, "O 1s shift, eV": {"HSE06": -0.45, "r²SCAN": -0.44, "PBEsol": -0.41}, "parts_of_PBEsol's_shift_eV": {"initial_state": 0.08, "final_state": -0.49}, "change_eV": {"HSE06": 0.02, "r²SCAN": 0.03, "PBEsol": 0.02}, "parts_of_PBEsol's_change_eV": {"initial_state": 0.02, "final_state": 0.0}, "size_check_eV": 0.01}], "near_atoms_angstrom": {"Si209": [-0.29, -1.22, 0.29], "Si206": [1.36, 0.49, 0.35], "O162": [-1.76, -1.22, -0.32], "O160": [1.2, 1.91, -0.3], "O170": [0.66, -2.33, -0.35], "O249": [-1.14, 1.78, -1.39], "N5": [-0.53, -1.47, 2.08], "O251": [2.71, -0.37, -0.13], "Si179": [-2.08, 1.82, -0.05], "N11": [1.63, 0.75, 2.11], "N6": [-1.49, 1.59, 1.75], "Ga23": [1.24, -1.05, 2.78], "Ga21": [-1.9, -0.18, 2.63], "Ga24": [0.29, 2.09, 2.57], "O164": [-3.41, 0.94, -0.2], "Ga161": [-3.5, -0.87, 0.12], "Ga169": [2.35, -2.83, 0.11], "O255": [3.98, 1.73, -0.01]}, "PBEsol's initial-state changes of the near atoms' lines, with no hole, eV": {"Si209 2p": -0.14, "Si206 2p": -0.35, "O162 1s": 0.14, "O160 1s": 0.2, "O170 1s": 0.04, "O249 1s": 0.18, "N5 1s": -0.04, "O251 1s": -0.12, "Si179 2p": -0.03, "N11 1s": -0.15, "N6 1s": 0.11, "Ga23 2p": -0.07, "Ga21 2p": -0.05, "Ga24 2p": 0.01, "O164 1s": -0.02, "Ga161 2p": 0.13, "Ga169 2p": 0.02}}], "agreement_of_the_functionals_on_the_changes": {"margin": 0.1, "all methods": {"on_each_atom's_sign": {"agree": 5, "disagree": 0, "too_close_to_tell": 1}, "on_each_pair's_order": {"agree": 14, "disagree": 0, "too_close_to_tell": 1}}, "r²SCAN against HSE06": {"on_each_atom's_sign": {"agree": 5, "disagree": 0, "too_close_to_tell": 1}, "on_each_pair's_order": {"agree": 14, "disagree": 0, "too_close_to_tell": 1}, "mean_difference": -0.0433, "mean_absolute_difference_as_percent_of_the_mean_size": 4.7, "mean_absolute_difference_in_changes_between_atoms_as_percent_of_their_mean_size": 2.6}, "PBEsol against HSE06": {"on_each_atom's_sign": {"agree": 5, "disagree": 0, "too_close_to_tell": 1}, "on_each_pair's_order": {"agree": 14, "disagree": 0, "too_close_to_tell": 1}, "mean_difference": -0.0483, "mean_absolute_difference_as_percent_of_the_mean_size": 8.3, "mean_absolute_difference_in_changes_between_atoms_as_percent_of_their_mean_size": 8.3}}, "median minutes for one hole on 32 CPUs, with each functional starting from the last one's orbitals": {"PBEsol": 7.1, "r²SCAN": 7.7, "HSE06": 58.2}, "run_times": ["single points of the ground state in VASP, in PBEsol, then r²SCAN, then HSE06, 3 runs (265 to 266 atoms): 3,176 to 5,298 s each on 32 vCPUs (AMD EPYC, Intel Xeon).", "single points with a core hole in VASP, in PBEsol, then r²SCAN, then HSE06, 15 runs (265 to 266 atoms): 2,601 to 5,463 s each on 32 vCPUs (AMD EPYC, Intel Xeon)."]}